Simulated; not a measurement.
{"formula": "Cr2FeIr8", "space_group": "C2/m", "property": "electric field gradients and quadrupole couplings", "method": {"name": "r²SCAN", "program": "dft", "known_error": "These runs use the DFT code's usual PAW data, as the ground state did."}, "notes": ["The gradients are for atoms at rest. Vzz is the tensor's principal value of largest size. A coupling is the size of eQVzz/h, for the isotope's tabulated quadrupole moment Q (Stone, IAEA, INDC(NDS)-0833, 2021). A site's number counts its element's sites in the structure's order.", "Spin–orbit coupling is left out, which can move the gradients at and beside Ir. In our tests it moved some heavy elements' by next to nothing, and Bi's in Bi₂Se₃ by over half.", "The gradients are those of the magnetic state, whose order, uneven filling of the orbitals or slight distortion can give a site a gradient or an asymmetry that the structure's symmetry forbids. Where it makes a site's atoms differ, the largest is given. An NQR line leaves out the hyperfine field of that order, which would split it.", "The remaining notes are on the crystal's structure and ground state.", "r²SCAN puts the magnetic metals Cr, Fe and Co too low in energy beside many of their compounds, so one that has been made can seem unstable, most of all where that element is among its competing phases.", "r²SCAN can give a metal moments that are too large, or that the real one lacks, and can choose the wrong order."], "caution": "Some of these results are doubtful; see the notes after them.", "values": {"sites": {"Cr": {"Vzz_1e21_V_per_m2": -0.96, "asymmetry": 0.26, "isotope": "53Cr", "quadrupole_coupling_size_MHz": 3.47, "highest_NQR_line_MHz": 1.75}, "Fe": {"Vzz_1e21_V_per_m2": -1.11, "asymmetry": 0.38}, "Ir1": {"Vzz_1e21_V_per_m2": 4.62, "asymmetry": 0.46, "Vzz_axis": "at 49° to its shortest bond (to Cr)", "isotope": "191Ir", "quadrupole_coupling_size_MHz": 91.1, "highest_NQR_line_MHz": 47.1}, "Ir2": {"Vzz_1e21_V_per_m2": 5.18, "asymmetry": 0.31, "Vzz_axis": "at 51° to its shortest bond (to Cr)", "isotope": "191Ir", "quadrupole_coupling_size_MHz": 102, "highest_NQR_line_MHz": 52.0}, "Ir3": {"Vzz_1e21_V_per_m2": 5.4, "asymmetry": 0.92, "Vzz_axis": "at 47° to its shortest bond (to Cr)", "isotope": "191Ir", "quadrupole_coupling_size_MHz": 107, "highest_NQR_line_MHz": 60.4}, "Ir4": {"Vzz_1e21_V_per_m2": -2.63, "asymmetry": 0.91, "Vzz_axis": "at 46° to its shortest bond (to Ir)", "isotope": "191Ir", "quadrupole_coupling_size_MHz": 51.9, "highest_NQR_line_MHz": 29.3}}}, "structure": {"cell": {"a": 13.693, "b": 3.815, "c": 6.02, "beta": 105.36}, "sites": [["Cr", "4i", 0.27, 0, 0.3584], ["Fe", "2a", 0, 0, 0], ["Ir", "4i", 0.0944, 0, 0.4542], ["Ir", "4i", 0.1814, 0, 0.9073], ["Ir", "4i", 0.3619, 0, 0.8145], ["Ir", "4i", 0.4543, 0, 0.273]], "relaxed_in": "r²SCAN", "starting_structure": "a calculated one from the Alexandria database"}, "ground_state": {"method": "r²SCAN", "program": "dft", "energy_above_hull_meV_per_atom": 64, "magnetic_order": "antiferromagnetic"}, "notes_on_the_results": {"notes": ["By Löwdin's projections in the DFT code, Ir1's d orbitals hold 7.91 electrons, and dxy + dx²−y² − (dxz + dyz)/2 − dz² is −0.04, with z along the axis of Vzz; Ir2's d orbitals hold 7.90 electrons, and dxy + dx²−y² − (dxz + dyz)/2 − dz² is −0.02, with z along the axis of Vzz; Ir3's d orbitals hold 7.91 electrons, and dxy + dx²−y² − (dxz + dyz)/2 − dz² is −0.04, with z along the axis of Vzz. These counts move charge from anions to cations, so they compare only between sites with like neighbours, and to about 0.03 electron. A positive imbalance makes Vzz more positive, but uneven p orbitals, which aren't counted, often outweigh it.", "The gradient at Ir1, Ir2, Ir3 and Ir4 is less sure than the known error says.", "At Cr and Fe, a coarser mesh of k-points may change the gradient by up to a quarter, or by 0.04 × 10²¹ V/m² where it is small.", "Where the asymmetry is near 1, Vzz's sign and axis say little."]}, "run_times": {"this_property": ["r²SCAN single point with electric field gradients (22 atoms, 648 k-points, spin-polarised): 5.0 min on 16 vCPUs (Intel Xeon).", "r²SCAN single point with electric field gradients on a coarser k-mesh as a check (22 atoms, 294 k-points, spin-polarised): 60 s on 16 vCPUs (Intel Xeon).", "r²SCAN single point (22 atoms, 294 k-points, spin-polarised): 6.4 min on 16 vCPUs (Intel Xeon).", "Together these used 3.3 vCPU-hours."]}}